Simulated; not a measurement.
{"formula": "Ba3HfSn2O9", "space_group": "P-3m1", "property": "spin–orbit splittings at the band edges", "method": {"name": "r²SCAN with spin–orbit coupling", "program": "dft", "known_error": "In our tests on 11 semiconductors with no atom heavier than tellurium, r²SCAN's split-off energies were typically 5% under the measured ones (in Carrier and Wei, arXiv:cond-mat/0403409), while its gaps are usually too narrow, and its spin splittings have had only one test against measurement (Sakano et al., arXiv:1205.3005)."}, "notes": ["The bands, and so the gap, were made self-consistent with spin–orbit coupling, with no atom moved.", "The crystal has an inversion, which with time reversal keeps every level twofold, so no band's spins are split.", "The remaining notes are on the crystal's structure and ground state.", "The gap in r²SCAN is typically 20 to 30% too narrow, by our tests."], "structure": {"cell": {"a": 5.862, "c": 7.181}, "sites": [["Ba", "1a", 0, 0, 0], ["Ba", "2d", "1/3", "2/3", 0.3303], ["Hf", "1b", 0, 0, 0.5], ["Sn", "2d", "1/3", "2/3", 0.833], ["O", "3e", 0.5, 0, 0], ["O", "6i", 0.1671, 0.8329, 0.6673]], "relaxed_in": "r²SCAN", "starting_structure": "a calculated one from the Alexandria database"}, "values": {"r²SCAN_gap_without_the_coupling_eV": 3.37, "r²SCAN_gap_with_the_coupling_eV": 3.37, "valence_top_at": "A", "conduction_bottom_at": "Γ", "valence_spin_splitting_meV": 0, "valence_spin_splitting_coefficient_α_eV_Å": 0, "conduction_spin_splitting_meV": 0, "conduction_spin_splitting_coefficient_α_eV_Å": 0}, "ground_state": {"method": "r²SCAN", "program": "dft", "energy_above_hull_meV_per_atom": 0, "magnetic_order": "none"}, "notes_on_the_results": {"notes": ["Without the coupling, the valence edge at A has three levels within 1.2 meV. With it, the second pair of levels there lies under 1 meV lower than the first, and the third 18 meV lower. The closest fit to one threefold level has a split-off energy of 18 meV. That doesn't count as a value, since unrelated levels can fit so small an energy by chance.", "Without the coupling, the conduction edge isn't a threefold level that lies clear of the other bands, so it gets no split-off energy."]}, "run_times": {"this_property": ["r²SCAN+SOC single point with band energies (15 atoms, 4×4×4 k-mesh, with a search for the band edges over many further k-points): 15 s on 16 vCPUs (AMD EPYC)."]}}